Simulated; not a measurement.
{"formula": "Na3BiO3", "space_group": "I-43m", "property": "lattice thermal conductivity", "of": {"temperature_K": 300}, "method": {"name": "the phonons' Boltzmann equation with three-phonon, four-phonon and isotope scattering, and wave-like tunnelling between branches, on forces from r²SCAN", "program": "The DFT code, phono3py 4.13 and FourPhonon 1.3, with our own scripts for the force constants", "known_error": "Our test against measurement left out runs that failed such a check."}, "notes": ["The crystal is taken as perfectly ordered, and any mixing of its elements on one kind of site, as in a solid solution, would usually lower the conductivity, and greatly if their masses differ widely.", "Wavevectors q are in the reciprocal axes of the conventional cell.", "The vibrations are calculated without spin–orbit coupling, which can shift them with such heavy atoms.", "The remaining notes are on the crystal's structure and ground state.", "With spin–orbit coupling a gap in r²SCAN is usually too narrow, so it needn't be nearer the real one than the gap without."], "caution": "Some of these results are doubtful; see the notes after them.", "values": {"conductivity_W_per_m_K": null}, "structure": {"cell": {"a": 9.606}, "sites": [["Na", "24g", 0.1229, 0.1229, 0.4021], ["Bi", "8c", 0.3575, 0.3575, 0.3575], ["O", "24g", 0.1289, 0.1289, 0.6436]], "relaxed_in": "r²SCAN", "starting_structure": "a calculated one from the Materials Project"}, "ground_state": {"method": "r²SCAN", "program": "dft", "energy_above_hull_meV_per_atom": 0, "magnetic_order": "none"}, "notes_on_the_results": {"notes": ["The conductivity isn't settled, since the mesh of phonons is too coarse for it.", "The solution itself came to 2.13 W/(m K), as a mean over directions. That and the figures below may be far off, and count as no values. The force constants were fitted to the forces in 46 randomly displaced supercells, with Born charges found by perturbation theory with r²SCAN.", "The heat capacity is 2.26 MJ/(m³ K). In displacements as large as classical thermal motion's, the cubic forces are 22% of the harmonic ones. The strongest bonds set that figure, which says little of a loosely held atom. Over all the modes, most of which carry little heat, the phonons' widths are on average 3.3% of their frequencies. Four-phonon collisions make 6% of the scattering of those that carry the heat.", "Half of the heat is carried by phonons below 37 cm⁻¹, and nine tenths below 74, in a spectrum that reaches 633 and whose widest gap runs from 360 to 537. Half is carried by free paths of over 41 nm, in modes that hold 0.40% of the heat capacity. Half is carried by phonons that are faster than 2.2 km/s, and half by those that live longer than 14 ps. These medians follow whichever modes still carry the heat, so more scattering can raise them.", "By frequency, 69% of the heat is carried below 40 cm⁻¹, and from there, in steps of 20 cm⁻¹, the shares are 16, 7, 1, 0, 1, 0, 0 and 1%, with 4% above 200. By branch, counted from the lowest at each wavevector, the first 6 carry 17, 50, 18, 1, 2 and 1%, and the other 78 together 12%.", "These are the 8 modes with the largest shares of the heat on this mesh of 125 wavevectors, each with its number of equivalent wavevectors, its frequency, speed and lifetime, and their joint share: branch 2 at q = (1/5, 1/5, 0), ×12, 24 cm⁻¹, 2.4 km/s, 58 ps, 30.5%; branch 3 at q = (1/5, 1/5, 0), ×12, 39 cm⁻¹, 3.6 km/s, 12 ps, 15.0%; branch 2 at q = (2/5, 0, 0), ×6, 33 cm⁻¹, 2.1 km/s, 34 ps, 5.8%; branch 1 at q = (2/5, 0, 0), ×6, 33 cm⁻¹, 2.1 km/s, 34 ps, 5.8%; branch 2 at q = (3/5, 1/5, 0), ×24, 48 cm⁻¹, 1.6 km/s, 17 ps, 5.1%; branch 2 at q = (2/5, 2/5, 0), ×12, 46 cm⁻¹, 2.0 km/s, 19 ps, 4.8%; branch 1 at q = (1/5, 1/5, 0), ×12, 23 cm⁻¹, 2.3 km/s, 9.3 ps, 4.5%; branch 1 at q = (2/5, 1/5, 1/5), ×24, 38 cm⁻¹, 1.8 km/s, 9.3 ps, 4.1%. The modes nearest Γ also stand for the longer waves that the mesh misses, so their shares, and those of the lowest frequencies, depend on the mesh.", "It would be 6% higher without four-phonon scattering, 1% higher with one isotope of each element, and the same by relaxation times. Tunnelling between modes gives 18% of it, or 0.39 W/(m K), which is left out of the shares of the heat above. Our own correction for the longest sound waves, which phono3py's mesh samples poorly, gives 21% of the conductivity. In grains of 100 nm, whose walls scatter every phonon, it is 1.48 W/(m K), or 69% as much. That includes 0.39 W/(m K) of tunnelling, which was calculated again with the walls' scattering added to the modes' widths. Of the heat in those grains, tunnelling aside, half is carried below 39 cm⁻¹ and nine tenths below 127, and the lowest three branches carry 76%. Tunnelling isn't calculated again for the mean values without four-phonon scattering and with one isotope of each element, but is held at 0.39 W/(m K).", "By the fitted force constants, the lowest optical mode at Γ is 65 cm⁻¹, with 86% of its kinetic energy on Bi and 10% on O; and the lowest mode of the waves that double the cell, at N, is 49 cm⁻¹, with 71% of its kinetic energy on Bi, 17% on Na and 12% on O. A mode can be low because its atoms are heavy, so these shares needn't show which atom is held most loosely.", "A separate calculation of its harmonic spectrum, by frozen waves, found no imaginary mode at its own wavevectors.", "The remaining notes are on the crystal's structure and ground state.", "Learned potentials relaxed some other structures of this formula and put them higher, and DFT didn't calculate them, so one may still be lower.", "Without spin–orbit coupling, a wide gap in r²SCAN of an oxide of Bi is typically within about 10% of the measured edge of absorption."]}, "run_times": {"this_property": ["Drawing of randomly displaced supercells: 3 s on 4 vCPUs (AMD EPYC).", "r²SCAN single point, 46 runs: from 9 s (112 atoms, 2 k-points) to 65 s (140 atoms, 2×2×2 k-mesh) on 16 vCPUs, summing to 15 min.", "r²SCAN single point, 4 runs: from 22 s (84 atoms, 2 k-points) to 27 s (112 atoms, 1 k-point) on 4 vCPUs (AMD EPYC), summing to 95 s.", "r²SCAN DFPT permittivity and Born charges with their ground state (28 atoms, 3×3×3 k-mesh, further k-points of its own for the field's response): 16 s on 16 vCPUs (AMD EPYC).", "phono3py and FourPhonon, phonon Boltzmann transport with three-phonon scattering and randomly sampled four-phonon processes, after a fit of force constants to given forces (28 atoms, 125 three-phonon q-points): 2.2 min on 16 vCPUs (AMD EPYC).", "Together these used 4.9 vCPU-hours."]}}